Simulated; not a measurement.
{"formula": "SmCoGe", "space_group": "Pnma", "property": "vacancy", "of": {"defect": "Co vacancy", "charge": 0}, "method": {"name": "r²SCAN supercell, relaxed in a fixed cell", "program": "our DFT code", "known_error": "In 25 pure metals the vacancy's energy was 0.3 eV from the measured one on average and up to 1.1 eV off; no alloy or metallic compound was checked, and of magnetic compounds only two oxides, whose O vacancies were 0.3 and 0.9 eV too high."}, "notes": ["It is in an antiferromagnetic supercell of 48 atoms that repeats every 10.1 Å.", "The 4f electrons of Sm are held in the core, so their moments are left out, and their number can't change beside a vacancy.", "The remaining notes are on the crystal's structure and ground state.", "A real form can lie above another if it is made at high pressure or temperature. DFT can also misrank two forms, as r²SCAN puts rutile above anatase, and hcp Co above bcc.", "Sm is calculated as trivalent, with its 4f electrons held in the core, so their moment and levels are left out. Its PAW file is pslibrary's, regenerated with an added f projector that was set by agreement with VASP.", "r²SCAN puts the magnetic metals Cr, Fe and Co too low in energy beside many of their compounds, so one that has been made can seem unstable, most of all where that element is among its competing phases.", "A non-collinear magnetic order, of which none was calculated, may be lower.", "r²SCAN can give a metal moments that are too large, or that the real one lacks, and can choose the wrong order."], "caution": "Some of these results are doubtful; see the notes after them.", "structure": {"cell": {"a": 7.238, "b": 4.389, "c": 6.997}, "sites": [["Sm", "4c", 0.026, 0.25, 0.1948], ["Co", "4c", 0.3491, 0.25, 0.929], ["Ge", "4c", 0.1955, 0.25, 0.6053]], "relaxed_in": "r²SCAN", "starting_structure": "a calculated one from the Materials Project"}, "values": {"formation_energy_with_its_atom_put_in_its_element_eV": 0.31, "the_same_with_no_atom_moved_eV": 0.6, "element_as": "ferromagnetic fcc Co (space group Fm-3m, lower in r²SCAN than its usual form)", "change_of_net_moment_without_4f_moments_muB": 1.1}, "ground_state": {"method": "r²SCAN", "program": "our DFT code", "energy_above_hull_meV_per_atom": 59, "magnetic_order_without_4f_moments": "antiferromagnetic"}, "notes_on_the_results": {"notes": ["Relaxing moves the nearest atoms: 4 Ge by 0.13 Å outwards on average; 4 Sm by 0.02 to 0.18 Å inwards.", "A learned potential (PET-OMat) gave DFT its first guess, and found no other low minimum by pushing the atoms around this vacancy.", "The crystal lies above a mixture that has elemental Co, so Co's chemical potential in it may be above the element's, which would raise the energy by as much.", "The remaining notes are on the crystal's structure and ground state.", "Another structure of this formula, one built by analogy with a form of CeCoGe, in space group P4/nmm, lies 47 meV per atom below the crystal."]}, "run_times": {"this_property": ["The learned potential PET-OMat, relaxations of a supercell with a vacancy (47 atoms, 1 defect position): 23 s on 16 vCPUs (AMD EPYC).", "Our DFT code, r²SCAN relaxation in a fixed cell, 2 runs (16 k-points, spin-polarised): 69 s (48 atoms, 4 steps) and 72 s (47 atoms, 5 steps) on 16 vCPUs (AMD EPYC).", "Our DFT code, r²SCAN single point, 3 runs (spin-polarised): from 57 s (47 atoms, 16 k-points) to 9.3 min (47 atoms, 6×6×6 k-mesh) on 16 vCPUs (AMD EPYC), summing to 11 min.", "Our DFT code, r²SCAN single point (12 atoms, 64 k-points, spin-polarised): 30 s on 4 vCPUs (AMD EPYC).", "Together these used 3.8 vCPU-hours.", "Its runs, timed or not, include those on the perfect crystal, but not any shared ones behind its element's energy."]}}